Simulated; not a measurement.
{"film": "CoSi2", "face": "CoSi₂(110)", "precursor": "Co(iPr-amd)2", "co_reactants": ["SiH2I2"], "abbreviations": {"HiPr-amd": "N,N'-diisopropylacetamidine, C8H18N2", "iPr-amd": "N,N'-diisopropylacetamidinate, C8H17N2"}, "about": "A calculated cycle of thermal atomic layer deposition (ALD), in growth on one face of the film itself, so it says nothing of nucleation on another material. Its values are calculated, and use a measurement only where they say so. The precursor and the process may never have been tried, and volatility wasn't calculated. * marks an adsorbed species, (g) a gas and (s) a solid. Formulas show which atoms are joined, and no multiple bonds.", "caveat": "In rev-vdW-DF2's tests of this slab with Cl, CO and an adatom, a finer k-mesh than the energies' moved an energy of adsorption by up to 0.03 eV (1.8%), a wider cell (where the site was the same) by 0.02 eV (1.3%), and more held layers by 0.03 eV (1.8%), where the percentages are of those energies' mean size.", "series": ["Thermal ALD on CoSi₂(110) with SiH2I2, in which the metal's precursor changes", "Thermal ALD on CoSi₂(110) from Co(iPr-amd)2, in which the co-reactant changes", "Thermal ALD from Co(iPr-amd)2 and SiH2I2, in which the film or its face changes"], "conditions": "Co(iPr-amd)2 at 10 Pa for 2 s, then SiH2I2 at 100 Pa for 10 s, each followed by 5 s in vacuum.", "method": {"slab": "The slab was cut from the crystal at rev-vdW-DF2's lattice (a = 5.349 Å), and is 7.6 Å thick, with its lowest 60% of atoms held and Co and Si outermost. In rev-vdW-DF2 its surface energy is 16% above that of the lowest face that was tried, (111), at chemical potentials midway between those of the film's equilibria with its two neighbouring solids.", "dft": "Plane-wave PAW DFT in our DFT code. Each adsorbed fragment and each step was calculated alone on a slab about 11 to 14 Å wide. Learned potentials proposed poses and paths, and rev-vdW-DF2 gave the structures and the adsorbates' harmonic vibrations. r²SCAN+rVV10, optB88-vdW and RPBE are single points on those. optB88-vdW is close kin to rev-vdW-DF2, so their agreement shows little. RPBE has no dispersion, and can leave a molecule unbound on those structures, which acts as a false barrier to its landing, so its kinetics means little for bulky precursors.", "network": "The steps were listed by rule: the loss of each ligand, the scissions of small fragments, chosen transfers of H and of ligands, and the ways to volatile products. A step outside that list may be faster. A metal complex or silane that any of our cycles doses is taken only in the pose in which it lands, even where a step makes it on the face. Some have a form that is lower by 0.2 to about 2 eV, so such a step can be far too slow. A larger ligand breaks down only by the one or two routes that a rough search with the learned potential PET-MAD found easiest, and takes H in one order. That choice matters: for one Ru precursor, adding other cycles' carbon fragments cut the growth 7 to 600 times, and the precursor's own deposition thousands of times.", "rates": "Harmonic transition-state theory, on the adsorbates' own modes less a saddle's lowest, with those under 50 cm⁻¹ raised to that, and ideal gases with their full entropy. There's no tunnelling, and equivalent paths count once. Diffusion and a molecule's landing in its adsorbed state are assumed to have no barrier. An atom joins or leaves a solid, with no barrier, as a bare adatom. On a flat face a lone one usually lies well above the solid, so the last ligand may leave more easily at a real step or island. A metal atom can also do so with one of the face's O, as at a kink, and in a further run with one halogen. Either can give etching, which may or may not be real. Where DFT's layers of a compound film's own elements, or of Al or Zn, gather into islands, atoms also pass straight between those and the solids, which can speed etching as well as growth, though a step's values are a lone adatom's. Other atoms first have to leave theirs.", "simulation": "Our own mean-field rate equations, with 15 sites a nm² and nothing fitted to measurements, ran from the clean face for up to 100 cycles. Residues can go on building up for thousands, so even a growth that isn't marked as still changing may later fall, or stop. By-products never return, one with a metal, Si or B but no C or H leaves no faster than its vapour pressure in that functional allows (where it isn't also a reactant, and the calculated solids and 100 Pa of O2 can make it up; RPBE's is often many powers of ten above the others', and can give false etching), and the face keeps its structure. In a cycle, residues stay on top and block the face, and a solid that their chemical potentials favour is only noted. The precursor was also run by itself, on the steps that all its cycles on this face share, and once more with its metal's carbides, nitrides, oxides and phosphides free to grow and one atomic layer of the film within reach. Any carbon of its own can also become graphite, with no barrier, in a third such run, and in no other. In those three its own O, and its N except on a nitride, are crowded as its other fragments are. No other solid has a surface of its own, so the model can miss the growth of an oxide that ends a real window. The cycles ended sooner only where they repeated exactly, or were very slow to integrate. Any others are marked as still changing if their deposit varied by over 5% plus 0.005 atoms a nm² in the last 30, unless they swing. A swing's mean can depend on the time steps. The metal and each calculated compound of the film's two elements can grow, with no barrier to nucleation or to mixing, though a bare metal atom reaches a compound only through its pure solid, and one atomic layer of the earlier film can react in each cycle, or in the whole of a reactant's run by itself. Many windows rest on that depth. Si or B that nothing takes up stays adsorbed, so its dose limits itself by assumption. Bare foreign adatoms that are under 1e-20 a site name no solid, unless the face also holds islands of them, or bare carbon chains.", "crowding": "A fragment's binding weakens as in DFT's layers of it, or of one with the same two or more atoms other than H, and steeply beyond the densest, which a small cell can make too sharp for a large ligand. Any other, and NH3, is raised by the layer's spreading pressure times its van der Waals footprint, and if it's volatile by at most its binding. Any attraction in DFT's layers is left out, unless single atoms gather into islands. A gas with a calculated vapour pressure counts as volatile above 1e-4 Pa, a sharp switch that can itself start or stop the growth. Only this cycle's own layers lend their curves, so another cycle on this face may crowd the same fragment differently. A molecule that may lie on top of the layer takes almost no room, so one that evaporates slowly can pile up past a layer. A metal complex's saddle is raised as its reactants are, and any other by the mean of its two sides. There are no hydrogen bonds between unlike species, so NH3 and H2O are hindered too much. In 5678 of our rev-vdW-DF2 calculations of a fragment or a saddle in a layer of another, made after this rule was chosen, the mean rise was 0.52 eV, and 0.80 eV by this rule, whose mean error was 0.50 eV (77% of the rises' mean size). 40% of those layers were of O, CO, Cl or F, and 75% on pure metals. A full layer can jam, since a step's products need their whole size in it, which can give a false lack of growth. Growth can be very sensitive to those sizes: making one residue 7% smaller cut one cycle's a hundredfold, and giving fragments that differ only in H their own sizes, in place of one, moved some onsets by over 200 K, in several functionals alike. The model also assumes that H crowds only H, that bare metal atoms crowd only each other, that a co-reactant's own O, N, halogen, Si, B, Al or Zn species crowd only each other (but for O beside a halide or oxide precursor), and that all the rest crowd each other. In DFT's layers those groups do crowd each other. The assumption stands in for a real layer's defects and for reactions on top of it, so the groups' amounts can add up to more than a real face holds. One further run has a single group. Where a layer was calculated in two cells, and its lone fragment binds more strongly in the wider one than in the narrower, that gain is left out, as is any smaller repulsion."}, "checks_against_measurements": ["This model missed our pass mark against published processes (70% of each outcome right, and temperatures within 50 K, better than guessing their median and 75% in order). So did an earlier version, whose cases guided its changes. It ran at its own doses, on flat faces, and is fitted to no case, but wasn't built blind to any. Growth counted, self-limited or not, at any temperature that the paper tried, unless one foreign solid stayed favoured. The figures are rev-vdW-DF2's. Its new cases are too few for a pass. Of 6 processes that grew the metal, it grew it in 3, but all of those are just old cases with one more dose. In 6 that grew an oxide or a nitride, it grew no metal, but nothing else either. For 7 precursors, its temperatures of decomposition were a mean 219 K from the published ones (42% of the absolute temperature; +162 K with its sign), or 120 K (23%; +40 K) if their carbon can become graphite, against 85 K for guessing their median. Many of the published ones are only upper bounds, and one is disputed. On the old cases, which are no test of the changes, it grew the metal in 19 of the 24 that did (RPBE in 4, and rev-vdW-DF2 in 2 if every adsorbate crowds every other), and wrongly in 3 of the 11 that didn't. It was off by 78 K (16%; +58 K) in 18 lowest reported temperatures of growth, against 47 K for guessing, and by 267 K (50%; +255 K) in 8 of decomposition, or 126 K (24%; +37 K) with graphite, against 86 K. Temperatures outside 50 to 650 °C count as those ends, and without graphite 9 of the 15 precursors didn't decompose below 650 °C. Most of the processes that grew the metal burn the ligands of Ru, Rh or Ir, and none confirms the model's growth from a chloride, or of a silicide or an aluminide.", "The model also missed our pass mark on published processes for Co, Cu, Ni, Pt, W and four nitrides, with no silicide or aluminide among them. They were listed beforehand, but the model was then changed after runs on closely related cycles, and a few weren't calculated. In rev-vdW-DF2 it grew the metal in 13 of 15 that did (7 if every adsorbate crowds every other, and 4 in RPBE), though two of those were only a Cu precursor's own decomposition. The count stayed at 13 until more of nitrogen's steps were added, which made it 14, but that came after these results had been seen, so the gain is no test. It grew the metal in just 2 of 12 more that had been set aside as poorer tests. It grew a conducting nitride in 2 of 10 that did, and only from 450 °C. Of 28 that gave an oxide, another nitride or nothing, it wrongly grew the conductor in 11 (4 with that crowding), and nothing in 14. With O₂ or O₃ as the only co-reactant, all 12 processes of Co, Cu, Ni and W really gave oxides, but it gave the metal in 7. It was off by a mean 122 K (23% of the absolute temperature; +89 K with its sign) in 11 lowest reported temperatures of growth, most of all on the nitrides, against 79 K for guessing their median. In 11 temperatures of decomposition, many only bounds and none on Cu or Ni, it was off by 264 K (51%; +264 K), or 135 K (26%; +84 K) with graphite, against 66 K. Those figures count as 650 °C the 2 that didn't grow below that, and the 7 that didn't decompose (1 with graphite).", "Against the tabulated enthalpies of 26 whole reactions of 12 precursors (halides, carbonyls and RuO₄), for each molecule of precursor, the mean absolute error was 1.57 eV (47% of the mean size) in rev-vdW-DF2, 1.59 (47%) in r²SCAN+rVV10, 1.94 (57%) in optB88-vdW and 1.76 (52%) in RPBE. Every one was too far uphill in every method, so the methods' spread doesn't show this error. VASP repeated three of them in all but RPBE, and was a further 0.05 to 0.36 eV uphill (2% to 13% of the error). In rev-vdW-DF2, 93 differences between them of over 0.3 eV (5.1 on average) were 15% off, and 95% had the right sign. So rev-vdW-DF2 missed our pass mark (0.5 eV and 15%). For 3 that burn two precursors' ligands, the mean absolute error was 5.53 eV (8.9% of the mean size) in rev-vdW-DF2, 4.46 (7.1%) in r²SCAN+rVV10, 5.67 (9.1%) in optB88-vdW and 4.88 (7.8%) in RPBE. So rev-vdW-DF2 missed our pass mark (the same).", "Against 15 barriers of small molecules on Ru, Rh, Ir and NiAl, derived from measurements (three are those of functionals that match molecular beams, one of them RPBE), the mean absolute error was 0.41 eV (46% of the mean size) in rev-vdW-DF2, 0.50 (55%) in r²SCAN+rVV10, 0.35 (39%) in optB88-vdW and 0.16 (18%) in RPBE. On average rev-vdW-DF2 put the 7 from the gas 0.56 eV (77%) too low, the 5 splittings on the surface 0.29 eV (31%) too low and the 3 recombinations 0.28 eV (22%) too high. In rev-vdW-DF2, 29 differences between them of over 0.2 eV (0.87 on average) were 58% off, and 86% had the right sign. So rev-vdW-DF2 missed our pass mark (0.2 eV and 25%, with differences under 50% off and 85% right in sign). RPBE met it. Trends between faces are barely tested. No measured case had a halogen, a precursor or a large ligand, or was on Mo or a silicide.", "Against 9 binding energies of H, O and small molecules on Ru, Rh and Ir, derived from measurements, the mean absolute error was 0.33 eV (29% of the mean size) in rev-vdW-DF2, 0.49 (43%) in r²SCAN+rVV10, 0.33 (29%) in optB88-vdW and 0.29 (25%) in RPBE. In rev-vdW-DF2, all of them were too strong. RPBE's error is mostly that of NH₃ and two alkanes, which it binds too weakly or not at all. In rev-vdW-DF2, 7 differences between them of over 0.2 eV (0.61 on average) were 25% off, and 100% had the right sign. So rev-vdW-DF2 missed our pass mark (0.2 eV and 25%, with differences under 50% off and 85% right in sign). Trends between faces are barely tested. No measured case had a halogen, a precursor or a large ligand, or was on Mo or a compound."], "this_network": {"fragments": 101, "steps": {"with a saddle": 134, "with no saddle on their lowest proposed path": 5, "with an estimated top": 2, "dropped, since a fragment of theirs falls apart by itself": 2}, "layers": 17}, "how_steps_are_given": "Each functional's list is the reaction energy and the barrier (electronic, in eV), and log10 of the rate constant per second at 200, 300 and 400 °C. All are for the bare face, and count from reactants that lie apart, so crowding changes them. A rate is the constant times each reactant's coverage, and a landing's is for one site at its dose's pressure. The bonds and the prefactor are rev-vdW-DF2's, and the prefactor goes with the electronic barrier at 300 °C. The lists of fastest steps rank only scissions, chosen transfers and desorption, and not additions or most other reverse steps, which may be faster.", "cycle": {"simulation": "rev-vdW-DF2's at 400 °C", "outcome": "no growth of CoSi2, with solid C favoured", "route": "A closed route for one unit of film, which doesn't run at any useful rate. It's pieced together from the commonest steps in any of that simulation's cycles, with a preference for taking up a co-reactant and for ordinary by-products.", "net": {"reaction": "Co(iPr-amd)2(g) + 3 SiH2I2(g) → CoSi2(s) + 2 HiPr-amd(g) + SiI2(g) + 4 HI(g)", "electronic energy, and free energy at 200, 300 and 400 °C with each gas at 1 bar, in eV": {"rev-vdW-DF2": [0.25, -1.82, -2.24, -2.66], "r²SCAN+rVV10": [1.4, -0.67, -1.08, -1.5], "optB88-vdW": [0.88, -1.19, -1.61, -2.03], "RPBE": [0.45, -1.61, -2.03, -2.45]}, "agreement": "The functionals agree on the sign at 300 °C, where they differ by up to 1.16 eV, or 67% of its mean size.", "by_other_methods": {"about": "Enthalpy at 298 K, partly from measurement. The gases and the solid's free atoms are in each method, in Gaussians, with rev-vdW-DF2's vibrations. The atoms condense by their elements' measured enthalpies of sublimation (CRC Handbook, 2000), and a compound forms from its elements in rev-vdW-DF2. It has no spin–orbit coupling, whose lowering of a heavy atom would put deposition further downhill. No rate or simulation uses it. Against the tabulated enthalpies of 12 reductions of gaseous halides and oxides by H₂, the mean absolute error was 0.46 eV (20% of the mean size) in ωB97M-V, 0.55 (23%) in ωB97M(2) and 0.35 (15%) in CCSD(T). So ωB97M-V missed our pass mark (0.5 eV and 15%). On the 26 reactions by which the slabs' methods were checked, the mean absolute error was 0.72 eV (21% of the mean size) in ωB97M-V, 0.85 (25%) in ωB97M(2) and 0.32 (9.4%) in CCSD(T). On the 3 that burn ligands, the mean absolute error was 1.68 eV (2.7% of the mean size) in ωB97M-V, 1.68 (2.7%) in ωB97M(2) and 0.32 (2.1%) in CCSD(T) (on the 1 that gave a value). No scored case had Rh or Ir. The double hybrid ωB97M(2) can break down on Ni and Co complexes: it gives 4.0 eV for Ni(CO)4 → Ni + 4 CO, over twice CCSD(T)'s 1.9. No scored case had Co.", "enthalpy_at_25_°C_eV": {"ωB97M-V": 1.01, "ωB97M(2)": 1.34}}}, "doses": [{"dose": "Co(iPr-amd)2", "sum": "Co(iPr-amd)2(g) + 4 Si* → CoSi2(s) + 2 SiN(C(CH3)(NCH(CH3)2))(CH(CH3)2)*", "steps": [{"step": "Co(iPr-amd)2(g) → Co(iPr-amd)2*", "rev-vdW-DF2": [-2.75, 0.0, 3.6, 3.6, 3.6], "r²SCAN+rVV10": [-2.38, 0.0, 3.6, 3.6, 3.6], "optB88-vdW": [-2.88, 0.0, 3.6, 3.6, 3.6], "RPBE": [0.94, 0.94, -16.7, -14.8, -13.4]}, {"step": "Co(iPr-amd)2* → Co(iPr-amd)* + iPr-amd*", "note": "Its top is the highest of several saddles. In DFT further bonds parted beyond its top.", "rev-vdW-DF2": [-3.17, 0.55, 7.4, 8.4, 9.0], "r²SCAN+rVV10": [-3.31, 0.33, 9.7, 10.2, 10.6], "optB88-vdW": [-2.94, 0.47, 8.2, 9.0, 9.6], "RPBE": [-3.39, 0.47, 8.2, 9.0, 9.6], "bonds_at_the_saddle": "Co–N 3.02 Å", "log10_prefactor": 13.1}, {"step": "Co(iPr-amd)* → Co* + iPr-amd*", "rev-vdW-DF2": [-0.39, 0.38, 8.5, 9.1, 9.6], "r²SCAN+rVV10": [-0.41, 0.37, 8.6, 9.2, 9.7], "optB88-vdW": [-0.41, 0.4, 8.3, 9.0, 9.5], "RPBE": [-0.44, 0.56, 6.6, 7.5, 8.2], "bonds_at_the_saddle": "Co–N 2.32 Å", "log10_prefactor": 12.5}, {"step": "iPr-amd* + Si* → SiN(C(CH3)(NCH(CH3)2))(CH(CH3)2)*", "times": "2", "rev-vdW-DF2": [-0.33, 0.6, 6.8, 7.8, 8.6], "r²SCAN+rVV10": [-0.32, 0.78, 4.8, 6.2, 7.2], "optB88-vdW": [-0.23, 0.7, 5.7, 6.9, 7.8], "RPBE": [-0.54, 0.48, 8.0, 8.8, 9.4], "bonds_at_the_saddle": "N–Si 2.31 Å", "log10_prefactor": 13.1}, {"step": "Co* → Co(s)", "reaction_energy_eV": {"rev-vdW-DF2": 1.18, "r²SCAN+rVV10": 1.08, "optB88-vdW": 1.07, "RPBE": 1.26}}, {"step": "1/2 Co(s) + Si* → 1/2 CoSi2(s)", "times": "2", "reaction_energy_eV": {"rev-vdW-DF2": -0.68, "r²SCAN+rVV10": -0.55, "optB88-vdW": -0.61, "RPBE": -0.56}}]}, {"dose": "SiH2I2", "sum": "2 SiN(C(CH3)(NCH(CH3)2))(CH(CH3)2)* + 3 SiH2I2(g) → 2 HiPr-amd(g) + SiI2(g) + 4 HI(g) + 4 Si*", "steps": [{"step": "SiN(C(CH3)(NCH(CH3)2))(CH(CH3)2)* → iPr-amd* + Si*", "times": "2", "rev-vdW-DF2": [0.33, 0.93, 3.3, 5.0, 6.2], "r²SCAN+rVV10": [0.32, 1.1, 1.5, 3.5, 4.9], "optB88-vdW": [0.23, 0.93, 3.3, 5.0, 6.2], "RPBE": [0.54, 1.03, 2.3, 4.1, 5.4], "bonds_at_the_saddle": "N–Si 2.31 Å", "log10_prefactor": 13.2}, {"step": "SiH2I2(g) → SiH2I2*", "times": "3", "rev-vdW-DF2": [-0.98, 0.0, 4.7, 4.6, 4.6], "r²SCAN+rVV10": [-1.06, 0.0, 4.7, 4.6, 4.6], "optB88-vdW": [-1.03, 0.0, 4.7, 4.6, 4.6], "RPBE": [0.03, 0.03, -0.3, 0.0, 0.3]}, {"step": "SiH2I2* → SiHI2* + H*, with no saddle by assumption", "times": "3", "note": "Many starts of SiH2I2* fell apart as they relaxed on the learned potential PET-MAD, so the simulation lets it split and rejoin with no saddle, beside any path that has one. DFT didn't test that.", "reaction_energy_eV": {"rev-vdW-DF2": -0.91, "r²SCAN+rVV10": -1.12, "optB88-vdW": -0.78, "RPBE": -0.73}}, {"step": "SiHI2* → SiI2* + H*", "times": "3", "rev-vdW-DF2": [-0.06, 0.25, 10.9, 11.3, 11.6], "r²SCAN+rVV10": [-0.04, 0.28, 10.6, 11.1, 11.4], "optB88-vdW": [0.01, 0.27, 10.7, 11.1, 11.4], "RPBE": [-0.06, 0.07, 12.7, 12.8, 12.9], "bonds_at_the_saddle": "Si–H 2.14 Å", "log10_prefactor": 13.5}, {"step": "iPr-amd* + H* → HiPr-amd*", "times": "2", "rev-vdW-DF2": [0.16, 0.88, 3.8, 5.4, 6.5], "r²SCAN+rVV10": [0.2, 0.97, 2.8, 4.6, 5.8], "optB88-vdW": [0.15, 0.92, 3.3, 5.0, 6.2], "RPBE": [0.36, 0.86, 4.0, 5.6, 6.7], "bonds_at_the_saddle": "N–H 1.37 Å", "log10_prefactor": 13.1}, {"step": "HiPr-amd* → HiPr-amd(g)", "times": "2", "rev-vdW-DF2": [1.73, 1.73, 2.6, 5.7, 7.8], "r²SCAN+rVV10": [2.03, 2.03, -0.7, 3.0, 5.5], "optB88-vdW": [1.84, 1.84, 1.4, 4.7, 7.0], "RPBE": [-0.37, 0.0, 13.0, 13.1, 13.1], "log10_prefactor": 20.9}, {"step": "SiI2* → SiI* + I*", "times": "2", "rev-vdW-DF2": [-0.55, 0.27, 9.5, 10.0, 10.3], "r²SCAN+rVV10": [-0.93, 0.16, 10.7, 11.0, 11.2], "optB88-vdW": [-0.44, 0.24, 9.8, 10.3, 10.6], "RPBE": [-0.71, 0.2, 10.2, 10.6, 10.9], "bonds_at_the_saddle": "I–Si 3.32 Å", "log10_prefactor": 12.4}, {"step": "SiI2* → SiI2(g)", "rev-vdW-DF2": [2.68, 2.68, -10.4, -5.7, -2.4], "r²SCAN+rVV10": [2.99, 2.99, -13.8, -8.5, -4.7], "optB88-vdW": [2.58, 2.58, -9.4, -4.8, -1.6], "RPBE": [1.67, 1.67, 0.3, 3.2, 5.2], "log10_prefactor": 17.8}, {"step": "SiI* → Si* + I*", "times": "2", "rev-vdW-DF2": [0.08, 0.39, 8.5, 9.3, 9.8], "r²SCAN+rVV10": [0.06, 0.54, 7.0, 8.0, 8.7], "optB88-vdW": [0.0, 0.35, 9.0, 9.7, 10.1], "RPBE": [0.31, 0.72, 5.1, 6.4, 7.3], "bonds_at_the_saddle": "Si–I 3.06 Å", "log10_prefactor": 12.7}, {"step": "H* + I* → HI*", "times": "4", "rev-vdW-DF2": [1.24, 1.34, -0.2, 2.3, 4.0], "r²SCAN+rVV10": [1.54, 1.64, -3.3, -0.3, 1.8], "optB88-vdW": [1.17, 1.3, 0.3, 2.6, 4.3], "RPBE": [1.07, 1.21, 1.2, 3.4, 5.0], "bonds_at_the_saddle": "I–H 1.73 Å", "log10_prefactor": 14.1}, {"step": "HI* → HI(g)", "times": "4", "rev-vdW-DF2": [0.53, 0.53, 9.4, 10.3, 10.8], "r²SCAN+rVV10": [0.58, 0.58, 8.9, 9.9, 10.5], "optB88-vdW": [0.57, 0.57, 9.1, 9.9, 10.6], "RPBE": [0.09, 0.09, 13.0, 13.1, 13.1], "log10_prefactor": 14.9}]}]}, "competing_reactions": {"fastest_steps_of_each_reactant_and_ligand": {"Co(iPr-amd)2*": [{"step": "Co(iPr-amd)2* → Co(iPr-amd)* + iPr-amd*", "values": "as above"}, {"step": "Co(iPr-amd)2* + H* → Co(iPr-amd)* + HiPr-amd*", "note": "Its top is the highest of several saddles.", "rev-vdW-DF2": [-3.0, 0.59, 7.1, 8.1, 8.9], "r²SCAN+rVV10": [-3.11, 0.73, 5.7, 6.9, 7.8], "optB88-vdW": [-2.78, 0.62, 6.8, 7.9, 8.6], "RPBE": [-3.03, 0.63, 6.8, 7.8, 8.6], "bonds_at_the_saddle": "Co–N 1.96 Å, N–H 1.52 Å", "log10_prefactor": 13.3}, {"step": "Co(iPr-amd)2* → Co(CH3CH(CH3)NC(CH2)NCH(CH3)CH3)(iPr-amd)* + H*", "rev-vdW-DF2": [-0.19, 0.56, 7.1, 8.0, 8.5], "r²SCAN+rVV10": [-0.34, 0.2, 11.0, 11.1, 11.2], "optB88-vdW": [-0.14, 0.57, 7.0, 7.8, 8.4], "RPBE": [-0.18, 0.8, 4.5, 5.8, 6.7], "bonds_at_the_saddle": "C–H 1.48 Å", "log10_prefactor": 12.9}, {"step": "Co(iPr-amd)2* → Co(iPr-amd)2(g)", "rev-vdW-DF2": [2.75, 2.75, -6.0, -1.0, 2.5], "r²SCAN+rVV10": [2.38, 2.38, -2.1, 2.2, 5.2], "optB88-vdW": [2.88, 2.88, -7.4, -2.1, 1.5], "RPBE": [-0.94, 0.0, 13.0, 13.1, 13.1], "log10_prefactor": 23.2}], "SiH2I2*": [{"step": "SiH2I2* → SiHI2* + H*, with no saddle by assumption", "values": "as above"}, {"step": "SiH2I2* → SiHI2* + H*", "note": "Its lowest proposed path had no saddle. Any further barrier is the height of a pose on that path over the lowest one.", "rev-vdW-DF2": [-0.91, 0.21, 10.8, 11.3, 11.7], "r²SCAN+rVV10": [-1.12, 0.26, 10.3, 10.9, 11.3], "optB88-vdW": [-0.78, 0.17, 11.3, 11.7, 12.0], "RPBE": [-0.73, 0.06, 12.4, 12.6, 12.8], "log10_prefactor": 13.2}, {"step": "SiH2I2* → SiH2I* + I*", "rev-vdW-DF2": [-1.14, 0.26, 10.0, 10.5, 10.8], "r²SCAN+rVV10": [-1.37, 0.33, 9.3, 9.9, 10.3], "optB88-vdW": [-1.03, 0.29, 9.6, 10.2, 10.5], "RPBE": [-0.98, 0.34, 9.1, 9.7, 10.2], "bonds_at_the_saddle": "Si–I 2.64 Å", "log10_prefactor": 12.8}, {"step": "SiH2I2* → SiH2I2(g)", "rev-vdW-DF2": [0.98, 0.98, 7.3, 8.9, 10.0], "r²SCAN+rVV10": [1.06, 1.06, 6.4, 8.2, 9.4], "optB88-vdW": [1.03, 1.03, 6.7, 8.4, 9.6], "RPBE": [-0.03, 0.0, 13.0, 13.1, 13.1], "log10_prefactor": 17.5}], "iPr-amd*": [{"step": "iPr-amd* → CH3CH(CH3)NCCH3* + CH3CH(CH3)N*", "rev-vdW-DF2": [-1.03, 0.7, 5.8, 7.0, 7.8], "r²SCAN+rVV10": [-1.13, 0.62, 6.7, 7.7, 8.4], "optB88-vdW": [-1.13, 0.71, 5.7, 6.9, 7.7], "RPBE": [-1.1, 0.91, 3.5, 5.1, 6.2], "bonds_at_the_saddle": "C–N 1.94 Å", "log10_prefactor": 13.1}, {"step": "iPr-amd* → CH3CH(CH3)NC(CH2)NCH(CH3)CH3* + H*", "rev-vdW-DF2": [0.39, 1.01, 3.8, 5.3, 6.4], "r²SCAN+rVV10": [0.19, 0.97, 4.2, 5.6, 6.6], "optB88-vdW": [0.49, 1.18, 2.0, 3.8, 5.1], "RPBE": [0.95, 1.54, -1.8, 0.7, 2.4], "bonds_at_the_saddle": "C–H 1.58 Å", "log10_prefactor": 14.2}]}, "the_precursor_alone": {"about": "One dose and purge of the precursor on the clean face at 400 °C, in rev-vdW-DF2's simulation.", "gases_given_off_less_taken_up_per_nm2": {"H2(g)": 13, "HCN(g)": 2.0, "Co(iPr-amd)2(g)": -1.1, "C2H2(g)": 0.29}, "left_on_each_nm2": {"Si*": 6.9, "Co*": 3.9, "CHCC*": 2.9, "CHC(CH)N*": 1.9, "N*": 0.3, "SiN(C(CH3)(NCH(CH3)2))(CH(CH3)2)*": 0.12}, "one_of_its_routes": "Co(iPr-amd)2(g) → Co* + 3 CHC(CH)N* + HCN(g) + 2 CHCC* + 25/2 H2(g)", "steps": [{"step": "Co(iPr-amd)2(g) → Co(iPr-amd)2*", "values": "as above"}, {"step": "Co(iPr-amd)2* → Co(CH3CH(CH3)NC(CH2)NCH(CH3)CH3)(iPr-amd)* + H*", "values": "as above"}, {"step": "Co(CH3CH(CH3)NC(CH2)NCH(CH3)CH3)(iPr-amd)* → Co(iPr-amd)* + CH3CH(CH3)NC(CH2)NCH(CH3)CH3*", "note": "Its lowest proposed path had no saddle. Any further barrier is the height of a pose on that path over the lowest one.", "rev-vdW-DF2": [-2.59, 0.15, 11.0, 11.4, 11.6], "r²SCAN+rVV10": [-2.78, 0.0, 13.0, 13.1, 13.1], "optB88-vdW": [-2.3, 0.19, 10.6, 11.0, 11.3], "RPBE": [-2.26, 0.45, 7.8, 8.7, 9.4], "log10_prefactor": 12.7}, {"step": "Co(iPr-amd)* → Co* + iPr-amd*", "values": "as above"}, {"step": "CH3CH(CH3)NC(CH2)NCH(CH3)CH3* → CH3CH(CH3)NC(CH)NCH(CH3)CH3* + H*", "rev-vdW-DF2": [-0.13, 0.69, 7.4, 8.4, 9.1], "r²SCAN+rVV10": [-0.27, 0.7, 7.3, 8.4, 9.1], "optB88-vdW": [-0.05, 0.8, 6.3, 7.5, 8.4], "RPBE": [-0.04, 0.78, 6.5, 7.7, 8.5], "bonds_at_the_saddle": "C–H 1.75 Å", "log10_prefactor": 14.5}, {"step": "iPr-amd* → CH3CH(CH3)NCCH3* + CH3CH(CH3)N*", "values": "as above"}, {"step": "CH3CH(CH3)NC(CH)NCH(CH3)CH3* → CH3CH(CH3)NC(C)NCH(CH3)CH3* + H*", "rev-vdW-DF2": [-0.02, 0.39, 9.9, 10.5, 10.9], "r²SCAN+rVV10": [-0.07, 0.43, 9.5, 10.2, 10.7], "optB88-vdW": [-0.02, 0.42, 9.6, 10.3, 10.7], "RPBE": [-0.03, 0.43, 9.5, 10.2, 10.7], "bonds_at_the_saddle": "C–H 1.72 Å", "log10_prefactor": 14.0}, {"step": "CH3CH(CH3)NC(C)NCH(CH3)CH3* → CH3CH(CH3)NCC* + CH3CH(CH3)N*", "rev-vdW-DF2": [0.1, 0.75, 5.7, 7.1, 8.0], "r²SCAN+rVV10": [0.14, 0.77, 5.6, 6.9, 7.9], "optB88-vdW": [-0.04, 0.68, 6.5, 7.7, 8.6], "RPBE": [-0.18, 0.68, 6.6, 7.8, 8.6], "bonds_at_the_saddle": "C–N 2.14 Å", "log10_prefactor": 13.7}, {"step": "CH3CH(CH3)NCCH3* → CH3CH(CH2)NCCH3* + H*", "rev-vdW-DF2": [0.25, 0.86, 4.8, 6.2, 7.2], "r²SCAN+rVV10": [0.1, 0.82, 5.2, 6.5, 7.5], "optB88-vdW": [0.34, 0.96, 3.7, 5.3, 6.4], "RPBE": [0.44, 1.01, 3.2, 4.9, 6.1], "bonds_at_the_saddle": "C–H 1.59 Å", "log10_prefactor": 13.7}, {"step": "CH3CH(CH2)NCCH3* → CH3C(CH2)NCCH3* + H*", "rev-vdW-DF2": [0.32, 0.91, 4.5, 5.9, 6.9], "r²SCAN+rVV10": [0.3, 0.96, 3.9, 5.4, 6.5], "optB88-vdW": [0.33, 0.98, 3.7, 5.3, 6.3], "RPBE": [0.48, 1.15, 1.9, 3.8, 5.1], "bonds_at_the_saddle": "C–H 1.49 Å", "log10_prefactor": 13.9}, {"step": "CH3C(CH2)NCCH3* → CH3CNC(CH2)CH2* + H*", "rev-vdW-DF2": [0.1, 0.63, 7.8, 8.7, 9.4], "r²SCAN+rVV10": [-0.12, 0.45, 9.8, 10.4, 10.8], "optB88-vdW": [0.21, 0.82, 5.8, 7.1, 8.0], "RPBE": [0.32, 0.81, 5.9, 7.2, 8.1], "bonds_at_the_saddle": "C–H 1.48 Å", "log10_prefactor": 14.3}, {"step": "CH3CNC(CH2)CH2* → CH2C(CH2)NCCH2* + H*", "rev-vdW-DF2": [0.21, 0.58, 7.2, 8.2, 8.8], "r²SCAN+rVV10": [0.06, 0.51, 8.0, 8.8, 9.4], "optB88-vdW": [0.31, 0.68, 6.2, 7.3, 8.1], "RPBE": [0.33, 0.8, 4.9, 6.3, 7.2], "bonds_at_the_saddle": "C–H 1.54 Å", "log10_prefactor": 13.3}, {"step": "CH2C(CH2)NCCH2* → CH2CNCCH2* + CH2*", "rev-vdW-DF2": [-0.09, 1.37, -0.5, 2.0, 3.7], "r²SCAN+rVV10": [-0.14, 1.38, -0.6, 1.9, 3.6], "optB88-vdW": [-0.13, 1.43, -1.1, 1.5, 3.2], "RPBE": [-0.11, 1.42, -1.0, 1.5, 3.3], "bonds_at_the_saddle": "C–C 2.17 Å", "log10_prefactor": 14.0}, {"step": "CH3CH(CH3)NCC* → CH3CH(CH3)N* + C2*", "rev-vdW-DF2": [-0.35, 0.59, 7.5, 8.5, 9.3], "r²SCAN+rVV10": [-0.57, 0.56, 7.8, 8.8, 9.5], "optB88-vdW": [-0.42, 0.61, 7.3, 8.4, 9.2], "RPBE": [-0.5, 0.54, 8.1, 9.0, 9.7], "bonds_at_the_saddle": "C–N 1.92 Å", "log10_prefactor": 13.8}, {"step": "CH2CNCCH2* → CH2CNCCH* + H*", "rev-vdW-DF2": [0.51, 0.89, 4.6, 6.0, 7.1], "r²SCAN+rVV10": [0.38, 0.85, 5.0, 6.3, 7.3], "optB88-vdW": [0.57, 0.98, 3.6, 5.2, 6.4], "RPBE": [0.66, 1.04, 3.0, 4.7, 5.9], "bonds_at_the_saddle": "C–H 1.71 Å", "log10_prefactor": 13.8}, {"step": "CH3CH(CH3)N* → CH3CH(CH2)N* + H*", "times": "3", "rev-vdW-DF2": [0.39, 1.16, 1.3, 3.3, 4.6], "r²SCAN+rVV10": [0.17, 1.17, 1.1, 3.1, 4.5], "optB88-vdW": [0.52, 1.25, 0.3, 2.4, 3.9], "RPBE": [0.69, 1.32, -0.4, 1.8, 3.4], "bonds_at_the_saddle": "C–H 1.62 Å", "log10_prefactor": 13.4}, {"step": "CH3CH(CH2)N* → CH3CH(CH)N* + H*", "times": "3", "rev-vdW-DF2": [0.05, 0.44, 9.5, 10.1, 10.6], "r²SCAN+rVV10": [0.04, 0.47, 9.1, 9.8, 10.4], "optB88-vdW": [0.02, 0.46, 9.2, 9.9, 10.4], "RPBE": [0.14, 0.49, 8.9, 9.7, 10.2], "bonds_at_the_saddle": "C–H 1.79 Å", "log10_prefactor": 14.0}, {"step": "CH3CH(CH)N* → CH3C(CH)N* + H*", "times": "3", "rev-vdW-DF2": [-0.01, 0.7, 7.6, 8.6, 9.3], "r²SCAN+rVV10": [-0.18, 0.65, 8.0, 9.0, 9.7], "optB88-vdW": [0.06, 0.8, 6.5, 7.7, 8.6], "RPBE": [-0.01, 0.7, 7.5, 8.5, 9.3], "bonds_at_the_saddle": "C–H 1.48 Å", "log10_prefactor": 14.7}, {"step": "CH2CNCCH* → CHCN* + CH2C*", "rev-vdW-DF2": [0.34, 1.58, -2.3, 0.6, 2.6], "r²SCAN+rVV10": [0.32, 1.62, -2.7, 0.3, 2.4], "optB88-vdW": [0.16, 1.48, -1.2, 1.5, 3.4], "RPBE": [0.11, 1.25, 1.3, 3.5, 5.1], "bonds_at_the_saddle": "N–C 2.24 Å", "log10_prefactor": 14.5}, {"step": "CH3C(CH)N* → CH2C(CH)N* + H*", "times": "3", "rev-vdW-DF2": [0.02, 0.98, 3.6, 5.2, 6.3], "r²SCAN+rVV10": [-0.2, 1.01, 3.3, 4.9, 6.1], "optB88-vdW": [0.13, 1.01, 3.3, 4.9, 6.0], "RPBE": [0.29, 1.11, 2.3, 4.1, 5.3], "bonds_at_the_saddle": "C–H 1.74 Å", "log10_prefactor": 13.8}, {"step": "CH2C(CH)N* → CHC(CH)N* + H*", "times": "3", "rev-vdW-DF2": [0.32, 0.62, 7.8, 8.8, 9.5], "r²SCAN+rVV10": [0.28, 0.67, 7.3, 8.4, 9.1], "optB88-vdW": [0.33, 0.66, 7.4, 8.4, 9.2], "RPBE": [0.36, 0.68, 7.2, 8.3, 9.1], "bonds_at_the_saddle": "C–H 1.82 Å", "log10_prefactor": 14.2}, {"step": "CHCN* → CN* + CH*", "rev-vdW-DF2": [0.31, 1.22, 0.4, 2.6, 4.1], "r²SCAN+rVV10": [0.13, 1.36, -1.1, 1.3, 3.1], "optB88-vdW": [0.3, 1.19, 0.7, 2.8, 4.3], "RPBE": [0.24, 1.2, 0.6, 2.7, 4.3], "bonds_at_the_saddle": "C–C 2.38 Å", "log10_prefactor": 13.3}, {"step": "CH2C* → CHC* + H*", "rev-vdW-DF2": [0.41, 1.16, 2.1, 4.0, 5.4], "r²SCAN+rVV10": [0.14, 0.96, 4.3, 5.8, 6.9], "optB88-vdW": [0.56, 1.36, 0.0, 2.3, 3.9], "RPBE": [0.53, 1.21, 1.6, 3.6, 5.1], "bonds_at_the_saddle": "C–H 1.55 Å", "log10_prefactor": 14.3}, {"step": "CHC* → C2* + H*", "rev-vdW-DF2": [0.43, 1.29, 0.8, 3.1, 4.6], "r²SCAN+rVV10": [0.31, 1.4, -0.4, 2.0, 3.7], "optB88-vdW": [0.41, 1.31, 0.6, 2.9, 4.5], "RPBE": [0.49, 1.3, 0.7, 2.9, 4.5], "bonds_at_the_saddle": "C–H 1.61 Å", "log10_prefactor": 14.4}, {"step": "CH2* → CH* + H*", "rev-vdW-DF2": [0.41, 1.3, 0.5, 2.7, 4.3], "r²SCAN+rVV10": [0.22, 1.42, -0.8, 1.7, 3.4], "optB88-vdW": [0.49, 1.29, 0.6, 2.8, 4.4], "RPBE": [0.45, 1.3, 0.5, 2.7, 4.3], "bonds_at_the_saddle": "C–H 1.68 Å", "log10_prefactor": 14.1}, {"step": "CN* + H* → HCN*", "rev-vdW-DF2": [-0.37, 0.52, 7.4, 8.3, 9.0], "r²SCAN+rVV10": [-0.22, 0.87, 3.7, 5.3, 6.4], "optB88-vdW": [-0.38, 0.52, 7.4, 8.3, 9.0], "RPBE": [-0.41, 0.55, 7.1, 8.1, 8.8], "bonds_at_the_saddle": "C–H 1.75 Å", "log10_prefactor": 12.9}, {"step": "HCN* → HCN(g)", "rev-vdW-DF2": [1.46, 1.46, 2.2, 4.8, 6.6], "r²SCAN+rVV10": [1.75, 1.75, -0.9, 2.2, 4.4], "optB88-vdW": [1.39, 1.39, 3.0, 5.4, 7.1], "RPBE": [0.78, 0.78, 9.4, 10.7, 11.7], "log10_prefactor": 17.6}, {"step": "C2* + CH* → CHCC*", "times": "2", "rev-vdW-DF2": [-0.5, 1.14, 1.1, 3.2, 4.7], "r²SCAN+rVV10": [-0.31, 1.44, -2.0, 0.6, 2.4], "optB88-vdW": [-0.46, 1.14, 1.2, 3.3, 4.7], "RPBE": [-0.43, 1.18, 0.7, 2.9, 4.4], "bonds_at_the_saddle": "C–C 2.26 Å", "log10_prefactor": 13.3}, {"step": "2 H* → H2*", "times": "25/2", "rev-vdW-DF2": [0.13, 0.34, 10.7, 11.4, 11.8], "r²SCAN+rVV10": [0.29, 0.49, 9.2, 10.1, 10.7], "optB88-vdW": [0.09, 0.34, 10.7, 11.4, 11.8], "RPBE": [0.07, 0.31, 11.1, 11.7, 12.1], "bonds_at_the_saddle": "H–H 1.38 Å", "log10_prefactor": 14.4}, {"step": "H2* → H2(g)", "times": "25/2", "rev-vdW-DF2": [0.39, 0.39, 11.3, 11.8, 12.2], "r²SCAN+rVV10": [0.52, 0.52, 9.9, 10.7, 11.2], "optB88-vdW": [0.36, 0.36, 11.6, 12.1, 12.4], "RPBE": [0.22, 0.22, 13.0, 13.1, 13.1], "log10_prefactor": 15.3}]}, "by_thermodynamics": {"about": "Each reactant's most favourable overall reaction by itself or with the film, whatever its rate, among the calculated solids and this network's gases, by rev-vdW-DF2's free energy at 300 °C.", "Co(iPr-amd)2": {"reaction": "20 CoSi2(s) + Co(iPr-amd)2(g) → Si3N4(s) + 21 CoSi(s) + 16 SiC(s) + 17 H2(g)", "electronic energy, and free energy at 200, 300 and 400 °C with each gas at 1 bar, in eV": {"rev-vdW-DF2": [-10.47, -21.76, -23.35, -24.94], "r²SCAN+rVV10": [-9.68, -20.98, -22.57, -24.15], "optB88-vdW": [-11.3, -22.59, -24.18, -25.77], "RPBE": [-4.65, -15.94, -17.53, -19.12]}, "agreement": "The functionals agree on the sign at 300 °C, where they differ by up to 6.65 eV, or 30% of its mean size."}, "SiH2I2": {"reaction": "SiH2I2(g) → 1/2 Si(s) + 1/2 SiI4(g) + H2(g)", "electronic energy, and free energy at 200, 300 and 400 °C with each gas at 1 bar, in eV": {"rev-vdW-DF2": [-0.11, -0.29, -0.32, -0.35], "r²SCAN+rVV10": [-0.06, -0.24, -0.27, -0.3], "optB88-vdW": [-0.1, -0.27, -0.3, -0.34], "RPBE": [0.06, -0.11, -0.14, -0.17]}, "agreement": "The functionals agree on the sign at 300 °C, where they differ by up to 0.18 eV, or 70% of its mean size."}}, "decomposition_in_the_gas": {"method": "Single points in Gaussian bases in our DFT code, on PBE0-D3(BJ) structures, for the single steps that a search with the learned potential OrbMol-v2 found likeliest. Saddles have transition-state theory's rates, and bonds that break without one a ceiling, from rejoining at every collision. The rates are for 10 Pa of the vapour in 100 Pa of N2, and are forward ones alone, so less is lost where the products rejoin. Surfaces, chains and routes of several steps aren't counted, and can be far faster. Against 5 measured rates of silanes' and aluminium alkyls' eliminations at high pressure, the rates were off by a mean factor of 18.1 in ωB97M-V, 19.8 in PBE0-D3(BJ) and 86.0 in r²SCAN-D4. As free-energy barriers, in ωB97M-V, 8 differences between them of over 0.2 eV (0.68 on average) were 29% off, and 100% had the right sign. So ωB97M-V missed our pass mark (tenfold, with differences under 50% off and 85% right in sign). No transition metal's rate was checked, nor the slowing at low pressure. These rates aren't in the simulation.", "Co(iPr-amd)2": {"fastest_at_400_°C": "Co(iPr-amd)2 → CoH(iPr-amd) + CH3CH(CH3)NC(CH3)NC(CH3)CH3", "log10 of the calculated channels' forward rate per second at 200, 300 and 400 °C": {"ωB97M-V": [-5.5, -2.3, 0.0], "PBE0-D3(BJ)": [-6.2, -1.9, 0.3], "r²SCAN-D4": [-5.7, -0.9, 1.3], "ωB97M(2)": [-6.5, -2.5, -0.1]}}, "SiH2I2": {"fastest_at_400_°C": "SiH2I2 → SiHI + HI", "log10 of the calculated channels' forward rate per second at 200, 300 and 400 °C": {"ωB97M-V": [-13.2, -8.7, -5.7], "PBE0-D3(BJ)": [-14.2, -9.5, -6.2], "r²SCAN-D4": [-14.1, -9.3, -6.1], "ωB97M(2)": [-13.8, -9.3, -6.1], "CCSD(T)": [-13.5, -9.0, -5.8]}}}}, "simulated_growth": {"about": "Simulated every 25 °C. Growth is the metal's atoms a nm² in the last cycle, and counts from 0.15. It's unlimited, as in chemical vapour deposition, if it's over 30 or if a dose of the precursor by itself still deposits over a quarter as much after 200 to 1,900 s of it, on the shared steps, which lack any traps or routes that this cycle's add. That deposit may then still be changing, by tenfold or more. What one reactant deposits otherwise is named at about that share, and etching is a net loss of the metal. Such rates assume an endless supply of gas. Self-limited growth needn't be saturated, since the cycle may clear the residues that stop a reactant by itself. A window is where growth is self-limited, the metal's share of the deposit is within 9 at.% of the film's, the precursor doesn't go on depositing with its residues, and no foreign solid is named. One is named only if it's favoured at the end of every dose (in unlimited growth, of the precursor's), among the elements and the incomplete set of compounds, nearly all binary, that were calculated. The face also has to hold over one atom a nm² of each of its foreign elements, even if only in whole ligands, so a solid may be favoured within a window too. Of several, the one that gains most for each of its atoms is named, though another may be more stable. All four functionals put every checked deposition from a halide, a carbonyl or RuO4 too far uphill, by about half of its enthalpy's mean size, so a lack of growth, or etching, may be false even where they agree.", "doubt": "As the precursor lands, a ligand already lets go of much of its hold on the metal, so its binding includes that, and its first barriers aren't those of the whole molecule. Whether a search finds such a form is partly chance, and can make similar precursors' binding differ by over 2 eV. The precursor's carbon has no sink in the model's main runs, so any that stays shuts the face, and limits the growth by assumption. A lack of deposition by the precursor alone, or a window's upper end, is therefore no sign that it's stable. In the other limit, if its carbon can also become graphite with no barrier, which may be too easy, the precursor alone first goes on depositing at 375 °C in rev-vdW-DF2. Only bare C atoms and chains become graphite, so any other fragments can jam the face, and delay that by over 100 K. Each functional takes free Co(iPr-amd)2 at its own lowest spin, with 1 unpaired electron in rev-vdW-DF2, but 3 in r²SCAN+rVV10 and 3 in RPBE. On the face they all began from rev-vdW-DF2's spin, so one that favours another may bind it too weakly, by up to several tenths of an eV.", "rev-vdW-DF2": {"outcomes": {"50 to 650 °C": "no growth of CoSi2, with solid C favoured"}, "°C": [100, 150, 200, 250, 300, 350, 400], "Co in a cycle": [0.0098, 0, 0, 0, 0, 0, 0], "Si in a cycle": [0.02, 0, 0, 0, 0, 0, 0], "Co from the precursor alone, with no sink for its carbon": [0, 0, 0, 0, 0, 0, 0], "Co from the precursor alone, if its residues can form solids, and its carbon graphite, with no barrier": [0, 0, 0, 0, 0, 0.015, 0.95], "still_changing_in_the_last_cycle": "100 to 125 and 400 °C", "C left in broken ligands by its first dose": [29, 27, 22, 21, 21, 19, 15], "at_400_°C_where_the_cycles_give_no_growth": {"left_on_each_nm2": {"Si*": 15, "CHCC*": 5.3}, "most_limiting_step": "The face is still slowly filling with C, of which the doses remove less than they bring."}}, "r²SCAN+rVV10": {"outcomes": {"50 to 325 °C": "no growth of CoSi2, with solid C favoured", "350 to 400 °C": "no growth of CoSi2, with solid Si3N4 favoured", "425 °C": "no growth of CoSi2, with solid SiC favoured", "450 to 650 °C": "no growth of CoSi2, with solid C favoured"}, "°C": [100, 150, 200, 250, 300, 350, 400], "Co in a cycle": [0, 0, 0, 0, 0, 0, 0], "Si in a cycle": [0.0093, 0, 0, 0, 0, 0, 0], "Co from the precursor alone, with no sink for its carbon": [0, 0, 0, 0, 0, 0, 0], "Co from the precursor alone, if its residues can form solids, and its carbon graphite, with no barrier": [0, 0, 0, 0, 0, 0, 0.041], "still_changing_in_the_last_cycle": "125 °C", "C left in broken ligands by its first dose": [15, 14, 13, 13, 14, 13, 14], "at_400_°C_where_the_cycles_give_no_growth": {"left_on_each_nm2": {"Si*": 15, "CHCC*": 3.5, "N*": 1.4, "CHC(CH)N*": 0.95}}}, "optB88-vdW": {"outcomes": {"50 to 650 °C": "no growth of CoSi2, with solid C favoured"}, "°C": [100, 150, 200, 250, 300, 350, 400], "Co in a cycle": [0, 0, 0, 0, 0, 0, 0], "Si in a cycle": [0, 0, 0, 0, 0, 0, 0], "Co from the precursor alone, with no sink for its carbon": [0, 0, 0, 0, -0.0059, 0, 0], "Co from the precursor alone, if its residues can form solids, and its carbon graphite, with no barrier": [0, 0, 0, 0, 0, 0.45, 2.4], "still_changing_in_the_last_cycle": "75 °C", "C left in broken ligands by its first dose": [29, 28, 27, 20, 24, 21, 17], "at_400_°C_where_the_cycles_give_no_growth": {"left_on_each_nm2": {"Si*": 15, "CHCC*": 5.2, "C2*": 0.086}, "most_limiting_step": "The face is still slowly filling with C, of which the doses remove less than they bring."}}, "RPBE": {"outcomes": {"50 to 650 °C": "no growth of CoSi2"}, "°C": [100, 150, 200, 250, 300, 350, 400], "Co in a cycle": [0, 0, 0, 0, 0, 0.0067, 0.0053], "Si in a cycle": [0, 0, 0, 0, 0.0065, 0.013, 0.011], "Co from the precursor alone, with no sink for its carbon": [0, 0, 0, 0, 0, 0, "etches all within reach"], "Co from the precursor alone, if its residues can form solids, and its carbon graphite, with no barrier": [0, 0, 0, 0, 0, 0, 0], "still_changing_in_the_last_cycle": "350 to 425 °C", "C left in broken ligands by its first dose": [0, 0, 0, 0, 0, 0, 0], "at_400_°C_where_the_cycles_give_no_growth": {"left_on_each_nm2": {"Si*": 15, "Co*": 1.8}, "most_limiting_step": "None was confirmed. Making SiH2I2* → SiHI2* + H* ten times faster both ways raises the growth a few cycles later from 0.0045 to 0.014, the most of 11 tried that pile up no residue, but that gain fades. Over the last 20 of 200 more cycles the mean growth is 0.0011 with that haste, and 0.00083 without. No other step was followed so long."}}, "rev-vdW-DF2, if every adsorbate crowds every other": {"50 to 250 °C": "no growth of CoSi2, with solid C favoured", "275 to 375 °C": "no growth of CoSi2, with solid Si3N4 favoured", "400 °C": "no growth of CoSi2, with solid C favoured", "425 °C": "no growth of CoSi2", "450 to 625 °C": "no growth of CoSi2, with solid C favoured", "650 °C": "no growth of CoSi2"}, "rev-vdW-DF2, if a metal atom can join or leave the film with one halogen, as at a kink": {"50 to 650 °C": "no growth of CoSi2, with solid C favoured"}}, "one_simulated_cycle": {"about": "Cycle 100 of rev-vdW-DF2's simulation at 400 °C, on each nm². Only the largest amounts are given.", "doses": [{"dose": "Co(iPr-amd)2", "gases_given_off_less_taken_up": {}, "left_after_its_purge": {"Si*": 15, "CHCC*": 5.3}, "change_in_solids": {}}, {"dose": "SiH2I2", "gases_given_off_less_taken_up": {"H2(g)": 0.058, "SiH2I2(g)": -0.058, "SiI2(g)": 0.057}, "left_after_its_purge": {"Si*": 15, "CHCC*": 5.3}, "change_in_solids": {}}]}, "simulated_window_up_to_400_°C": {"rev-vdW-DF2": "none", "r²SCAN+rVV10": "none", "optB88-vdW": "none", "RPBE": "none", "agreement": "No functional has one.", "rev-vdW-DF2, if every adsorbate crowds every other": "none", "rev-vdW-DF2, if a metal atom can join or leave the film with one halogen, as at a kink": "none"}}